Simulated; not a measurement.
{"series": "Ions by the loss of O from MO(OMe)3, in the gas", "what_changes": "the central atom, M", "about": "These values are gathered from the members' own records, and the series may have further members that aren't given here. A pair of members is compared in the methods that have both. The methods disagree on it if two put it in opposite orders, each by more than any stated margin, and it's otherwise too close to tell if one is within that margin. Signs are counted likewise. A percentage is null where the mean size is within the margin. Agreement between methods doesn't show that they're right.", "quantities": [{"quantity": "the threshold at 0 K of dissociative attachment, with the electron on what is lost, in eV", "methods_and_checks": ["A threshold is the least energy that an electron has to bring for the parts at rest, with no barrier or resonance calculated, and a negative one means that the step gives out energy. Single points in PySCF, in a triple-zeta basis with diffuse functions (quadruple zeta for CCSD(T)), on ωB97X-D3(BJ) structures, with a shared spin–orbit shift and, unless the value is vertical, zero-point energy. A member may never have been made. Each ion has the lowest form that any start reached. Other isomers weren't searched for, and may lie lower. Thresholds of attachment aren't checked against measurements."], "members": [{"member": "e⁻ + VO(OMe)3 → V(OMe)3 + O⁻", "ωB97M-V": 4.34, "PBE0-D3(BJ)": 4.53, "r²SCAN-D4": 5.32, "B2GP-PLYP-D3(BJ)": 5.6}, {"member": "e⁻ + NbO(OMe)3 → Nb(OMe)3 + O⁻", "ωB97M-V": 6.03, "PBE0-D3(BJ)": 6.28, "r²SCAN-D4": 6.53, "B2GP-PLYP-D3(BJ)": 6.46}, {"member": "e⁻ + TaO(OMe)3 → Ta(OMe)3 + O⁻", "ωB97M-V": 6.29, "PBE0-D3(BJ)": 6.46, "r²SCAN-D4": 6.68, "B2GP-PLYP-D3(BJ)": 6.6}], "agreement": {"margin": 0.05, "all methods": {"on_each_member's_sign": {"agree": 3, "disagree": 0}, "on_each_pair's_order": {"agree": 3, "disagree": 0}}, "PBE0-D3(BJ) against ωB97M-V": {"on_each_member's_sign": {"agree": 3, "disagree": 0}, "on_each_pair's_order": {"agree": 3, "disagree": 0}, "mean_difference": 0.203, "mean_absolute_difference_as_percent_of_the_mean_size": 3.7, "mean_absolute_difference_in_changes_between_members_as_percent_of_their_mean_size": 4.1}, "r²SCAN-D4 against ωB97M-V": {"on_each_member's_sign": {"agree": 3, "disagree": 0}, "on_each_pair's_order": {"agree": 3, "disagree": 0}, "mean_difference": 0.623, "mean_absolute_difference_as_percent_of_the_mean_size": 11.2, "mean_absolute_difference_in_changes_between_members_as_percent_of_their_mean_size": 30.3}, "B2GP-PLYP-D3(BJ) against ωB97M-V": {"on_each_member's_sign": {"agree": 3, "disagree": 0}, "on_each_pair's_order": {"agree": 3, "disagree": 0}, "mean_difference": 0.667, "mean_absolute_difference_as_percent_of_the_mean_size": 12.0, "mean_absolute_difference_in_changes_between_members_as_percent_of_their_mean_size": 48.7}}}, {"quantity": "the threshold at 0 K of dissociative ionisation, in eV", "methods_and_checks": ["A threshold is the least energy that an electron has to bring for the parts at rest, with no barrier or resonance calculated, and a negative one means that the step gives out energy. Single points in PySCF, in a triple-zeta basis with diffuse functions (quadruple zeta for CCSD(T)), on ωB97X-D3(BJ) structures, with a shared spin–orbit shift and, unless the value is vertical, zero-point energy. A member may never have been made. Each ion has the lowest form that any start reached. Other isomers weren't searched for, and may lie lower. The check that follows covers only the members that are marked as within it. On 16 measured thresholds of dissociative ionisation (of halomethanes, three hydrides and three carbonyls), ωB97M-V is off by a mean of 0.25 eV (2.1%), which passes the limit of 3% that was set beforehand, as do its trends."], "members": [{"member": "e⁻ + VO(OMe)3 → V(OMe)3⁺ + O + 2 e⁻", "ωB97M-V": 12.55, "PBE0-D3(BJ)": 12.48, "r²SCAN-D4": 13.0, "B2GP-PLYP-D3(BJ)": 13.2}, {"member": "e⁻ + NbO(OMe)3 → Nb(OMe)3⁺ + O + 2 e⁻", "ωB97M-V": 13.3, "PBE0-D3(BJ)": 13.2, "r²SCAN-D4": 13.43, "B2GP-PLYP-D3(BJ)": 13.43}, {"member": "e⁻ + TaO(OMe)3 → Ta(OMe)3⁺ + O + 2 e⁻", "ωB97M-V": 13.56, "PBE0-D3(BJ)": 13.44, "r²SCAN-D4": 13.67, "B2GP-PLYP-D3(BJ)": 13.64}], "agreement": {"margin": 0.05, "all methods": {"on_each_member's_sign": {"agree": 3, "disagree": 0}, "on_each_pair's_order": {"agree": 3, "disagree": 0}}, "PBE0-D3(BJ) against ωB97M-V": {"on_each_member's_sign": {"agree": 3, "disagree": 0}, "on_each_pair's_order": {"agree": 3, "disagree": 0}, "mean_difference": -0.0967, "mean_absolute_difference_as_percent_of_the_mean_size": 0.7, "mean_absolute_difference_in_changes_between_members_as_percent_of_their_mean_size": 5.0}, "r²SCAN-D4 against ωB97M-V": {"on_each_member's_sign": {"agree": 3, "disagree": 0}, "on_each_pair's_order": {"agree": 3, "disagree": 0}, "mean_difference": 0.23, "mean_absolute_difference_as_percent_of_the_mean_size": 1.8, "mean_absolute_difference_in_changes_between_members_as_percent_of_their_mean_size": 33.7}, "B2GP-PLYP-D3(BJ) against ωB97M-V": {"on_each_member's_sign": {"agree": 3, "disagree": 0}, "on_each_pair's_order": {"agree": 3, "disagree": 0}, "mean_difference": 0.287, "mean_absolute_difference_as_percent_of_the_mean_size": 2.2, "mean_absolute_difference_in_changes_between_members_as_percent_of_their_mean_size": 56.4}}}, {"quantity": "the threshold at 0 K of dissociative attachment, with the electron on what remains, in eV", "methods_and_checks": ["A threshold is the least energy that an electron has to bring for the parts at rest, with no barrier or resonance calculated, and a negative one means that the step gives out energy. Single points in PySCF, in a triple-zeta basis with diffuse functions (quadruple zeta for CCSD(T)), on ωB97X-D3(BJ) structures, with a shared spin–orbit shift and, unless the value is vertical, zero-point energy. A member may never have been made. Each ion has the lowest form that any start reached. Other isomers weren't searched for, and may lie lower. Thresholds of attachment aren't checked against measurements."], "members": [{"member": "e⁻ + VO(OMe)3 → V(OMe)3⁻ + O", "ωB97M-V": 5.0, "PBE0-D3(BJ)": 5.14, "r²SCAN-D4": 6.21, "B2GP-PLYP-D3(BJ)": 6.31}, {"member": "e⁻ + NbO(OMe)3 → Nb(OMe)3⁻ + O", "note": "In the reference determinant of B2GP-PLYP-D3(BJ), Nb(OMe)3⁻ is a mixture of spins (⟨S²⟩ is 1.38, against 0.75 for a pure doublet), which makes B2GP-PLYP-D3(BJ) less sure.", "ωB97M-V": 7.49, "PBE0-D3(BJ)": 7.51, "r²SCAN-D4": 7.81, "B2GP-PLYP-D3(BJ)": 7.99}, {"member": "e⁻ + TaO(OMe)3 → Ta(OMe)3⁻ + O", "note": "In the reference determinant of B2GP-PLYP-D3(BJ), Ta(OMe)3⁻ is a mixture of spins (⟨S²⟩ is 1.07, against 0.75 for a pure doublet), which makes B2GP-PLYP-D3(BJ) less sure.", "ωB97M-V": 8.19, "PBE0-D3(BJ)": 8.16, "r²SCAN-D4": 8.43, "B2GP-PLYP-D3(BJ)": 8.53}], "agreement": {"margin": 0.05, "all methods": {"on_each_member's_sign": {"agree": 3, "disagree": 0}, "on_each_pair's_order": {"agree": 3, "disagree": 0}}, "PBE0-D3(BJ) against ωB97M-V": {"on_each_member's_sign": {"agree": 3, "disagree": 0}, "on_each_pair's_order": {"agree": 3, "disagree": 0}, "mean_difference": 0.0433, "mean_absolute_difference_as_percent_of_the_mean_size": 0.9, "mean_absolute_difference_in_changes_between_members_as_percent_of_their_mean_size": 5.3}, "r²SCAN-D4 against ωB97M-V": {"on_each_member's_sign": {"agree": 3, "disagree": 0}, "on_each_pair's_order": {"agree": 3, "disagree": 0}, "mean_difference": 0.59, "mean_absolute_difference_as_percent_of_the_mean_size": 8.6, "mean_absolute_difference_in_changes_between_members_as_percent_of_their_mean_size": 30.4}, "B2GP-PLYP-D3(BJ) against ωB97M-V": {"on_each_member's_sign": {"agree": 3, "disagree": 0}, "on_each_pair's_order": {"agree": 3, "disagree": 0}, "mean_difference": 0.717, "mean_absolute_difference_as_percent_of_the_mean_size": 10.4, "mean_absolute_difference_in_changes_between_members_as_percent_of_their_mean_size": 30.4}}}]}